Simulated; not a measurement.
{"formula": "Mg8RuCu2", "space_group": "Immm", "property": "electric field gradients and quadrupole couplings", "method": {"name": "r²SCAN", "program": "dft", "known_error": "In our tests on 74 crystals, 83 quadrupole couplings of various elements lay typically 10% from the measured ones, and within 25% four times in five, though small ones can be far off."}, "notes": ["The gradients are for atoms at rest. Vzz is the tensor's principal value of largest size. A coupling is the size of eQVzz/h, for the isotope's tabulated quadrupole moment Q (Stone, IAEA, INDC(NDS)-0833, 2021). A site's number counts its element's sites in the structure's order."], "caution": "Some of these results are doubtful; see the notes after them.", "structure": {"cell": {"a": 4.408, "b": 7.427, "c": 12.12}, "sites": [["Mg", "4g", 0, 0.3065, 0], ["Mg", "4i", 0, 0, 0.1393], ["Mg", "8l", 0, 0.2196, 0.3463], ["Ru", "2b", 0, 0.5, 0.5], ["Cu", "4j", 0.5, 0, 0.2983]], "relaxed_in": "r²SCAN", "starting_structure": "a calculated one from the Alexandria database"}, "values": {"sites": {"Mg1": {"Vzz_1e21_V_per_m2": -0.21, "asymmetry": 0.22, "isotope": "25Mg", "quadrupole_coupling_size_MHz": 0.995, "highest_NQR_line_MHz": 0.296}, "Mg2": {"Vzz_1e21_V_per_m2": 1.63, "asymmetry": 0.47, "isotope": "25Mg", "quadrupole_coupling_size_MHz": 7.85, "highest_NQR_line_MHz": 2.27}, "Mg3": {"Vzz_1e21_V_per_m2": -1.41, "asymmetry": 0.58, "isotope": "25Mg", "quadrupole_coupling_size_MHz": 6.8, "highest_NQR_line_MHz": 1.93}, "Ru": {"Vzz_1e21_V_per_m2": -4.82, "asymmetry": 0.54, "isotope": "101Ru", "quadrupole_coupling_size_MHz": 53.6, "highest_NQR_line_MHz": 15.3}, "Cu": {"Vzz_1e21_V_per_m2": 1.01, "asymmetry": 0.19, "Vzz_axis": "along b", "isotope": "63Cu", "quadrupole_coupling_size_MHz": 5.37, "highest_NQR_line_MHz": 2.7}}}, "ground_state": {"method": "r²SCAN", "program": "dft", "energy_above_hull_meV_per_atom": 71, "magnetic_order": "none"}, "notes_on_the_results": {"notes": ["At Cu, a coarser mesh of k-points changes the gradient by 10%.", "By Löwdin's projections, Cu's d orbitals hold 9.86 electrons, and dxy + dx²−y² − (dxz + dyz)/2 − dz² is 0.00, with z along the axis of Vzz. These counts move charge from anions to cations, so they compare only between sites with like neighbours, and to about 0.03 electron. A positive imbalance makes Vzz more positive, but uneven p orbitals, which aren't counted, often outweigh it.", "At Mg1, Mg2, Mg3 and Ru, a coarser mesh of k-points may change the gradient by up to a quarter, or by 0.04 × 10²¹ V/m² where it is small.", "The remaining notes are on the crystal's structure and ground state.", "The crystal's relaxation moved far from the starting structure.", "The crystal's relaxation began in space group C2/m with 11 atoms in the primitive cell, and ended within 0.03 Å of the higher symmetry of space group Immm."]}, "run_times": {"this_property": ["r²SCAN single point with electric field gradients, 2 runs (11 atoms): 29 s (480 k-points) and 38 s (960 k-points) on 16 vCPUs (Intel Xeon).", "r²SCAN single point (11 atoms, 432 k-points): 39 s on 16 vCPUs (Intel Xeon).", "Together these used 28 vCPU-minutes."]}}